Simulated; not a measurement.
{"formula": "Ni3Ir2", "space_group": "R-3m", "property": "orbital make-up of the electronic states", "method": {"name": "r²SCAN, with Löwdin's projections of the states", "program": "our DFT code", "known_error": "In our tests on 61 crystals, our DFT code and VASP agreed within 0.05 eV on a centre and 1 point on a share nine times in ten, but another choice of orbitals often changes a share by 10 to 60% of itself, and typically moves a centre by 0.1 eV, or by 0.3 for an early metal's d and 0.7 for a metal's p."}, "notes": ["Our DFT code projects the states on free atoms' orbitals, made orthogonal by Löwdin's method, and our own script averages over energy, so counts and shares are approximate.", "A shell's centre is the mean energy of the middle 80% of its filled states, over all its element's atoms, and its marks are the means around their 10% and 90% points. Its count includes its share of the bonds, so a formally empty shell has one too.", "Energies are from the Fermi level, and states are counted down to −12 eV. A shell may have gaps between its marks, so its centre is a mean and needn't be a level. Weight in a distant band can pull a mark far out, and the centre too.", "Densities of states are of both spins, and are converged to about 5%, except beside narrow peaks and in dips. Those at the Fermi level are averaged over about 0.1 eV, so beside a steep edge they take in its tail.", "The rest of the states lies in shells that aren't named, such as most elements' outer s, or in no orbital, as between the atoms. Most metals' empty p shells aren't projected on, so their neighbours' counts and shares take in part of that weight.", "These states are calculated without spin–orbit coupling, which would split Ir 5d.", "The remaining notes are on the crystal's structure and ground state.", "r²SCAN can give a metal moments that are too large, or that the real one lacks, and can choose the wrong order."], "structure": {"cell": {"a": 2.631, "c": 31.076}, "sites": [["Ni", "3a", 0, 0, 0], ["Ni", "6c", 0, 0, 0.1979], ["Ir", "6c", 0, 0, 0.4011]], "relaxed_in": "r²SCAN", "starting_structure": "a calculated one from the Alexandria database"}, "values": {"filled_shells": {"Ni 3d": {"electrons_per_atom": 8.7, "centre_eV": -2.22, "lower_mark_eV": -4.2, "upper_mark_eV": -0.7}, "Ir 5d": {"electrons_per_atom": 8.0, "centre_eV": -3.7, "lower_mark_eV": -6.5, "upper_mark_eV": -0.7}}, "states_at_the_fermi_level_per_eV_per_atom": 1.04, "mean_states_per_eV_per_atom_in_ranges_from_the_fermi_level": {"−1.5 to 0 eV": 1.6, "−0.3 to 0 eV": 1.25, "0 to 0.3 eV": 1.02, "0 to 1.5 eV": 0.74}, "shares_at_the_fermi_level_percent": {"Ni 3d": 59, "Ir 5d": 35, "the rest": 6}, "states_at_the_fermi_level_per_eV_per_atom_of_its_element": {"Ni 3d": 1.03, "Ir 5d": 0.91}}, "ground_state": {"method": "r²SCAN", "program": "our DFT code", "energy_above_hull_meV_per_atom": 58, "magnetic_order": "ferromagnetic"}, "notes_on_the_results": {"notes": ["Within 1.5 eV of the Fermi level the density of states, per eV and atom and averaged over about 0.1 eV, is highest (2.30) at −1.40 eV. Within 1.5 eV of the Fermi level it is lowest (0.34) at the upper end of that range."]}, "run_times": {"this_property": ["Our DFT code, r²SCAN single point with density of states (5 atoms, 15×15×15 k-mesh, 29×29×29 k-mesh for the density of states, spin-polarised): 83 s on 16 vCPUs (AMD EPYC)."]}}